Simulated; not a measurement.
{"formula": "TiNbFe2", "space_group": "P4/mmm", "property": "magnetocrystalline anisotropy and orbital moments", "method": {"name": "r²SCAN with spin–orbit coupling, in the projected form, by second variation, summed by tetrahedra", "program": "dft", "known_error": "On 20 ferromagnetic metals in our tests, given their measured structures and orders, it had the measured easy direction for 16 and the anisotropy constant within a factor of two for 10, but another order can reverse its sign. r²SCAN has no unique form for spins that can tilt. On 60 random magnets with small cells, in the DFT code but with smearing, older PAW data and coarser k-meshes, the spin–orbit part in its multicollinear form, which we trust less, differed from the projected form's by a median of 21%, and had the other sign for 6. In the projected form, second variation came within 10% of self-consistent runs for 56 of the 58 of those that had both."}, "notes": ["The anisotropy is for 0 K, and includes the dipolar energy. We haven't tested the orbital moments against measurements.", "The remaining notes are on the crystal's structure and ground state.", "r²SCAN puts the magnetic metals Cr, Fe and Co too low in energy beside many of their compounds, so one that has been made can seem unstable, most of all where that element is among its competing phases.", "r²SCAN can give a metal moments that are too large, or that the real one lacks, and can choose the wrong order."], "caution": "The crystal's structure or ground state is in some doubt; see the notes after the results.", "values": {"anisotropy_constant_MJ_per_m3": -0.52, "anisotropy_energy_meV_per_magnetic_atom": -0.091, "easy_plane_at_right_angles_to": "c", "direction_is_clear_of_the_k_point_error": true, "field_that_turns_it_out_of_the_plane_T": 4.4, "spin_magnetisation_T": 0.29, "orbital_moments_μB": {"spins along c": {"Ti": -0.018, "Nb": -0.017, "Fe": 0.037}, "spins along a": {"Ti": -0.022, "Nb": -0.013, "Fe": 0.037}}}, "structure": {"cell": {"a": 3.038, "c": 6.088}, "sites": [["Ti", "1a", 0, 0, 0], ["Nb", "1b", 0, 0, 0.5], ["Fe", "2h", 0.5, 0.5, 0.2468]], "relaxed_in": "r²SCAN", "starting_structure": "a calculated one from the Alexandria database"}, "ground_state": {"method": "r²SCAN", "program": "dft", "energy_above_hull_meV_per_atom": 94, "magnetic_order": "ferrimagnetic"}, "notes_on_the_results": {"notes": ["Spin–orbit coupling is added to the collinear state by second variation. In r²SCAN the spin moments within atomic spheres are Ti −0.81, Nb −0.55, Fe 1.81 μB. The magnetic atoms are taken to be those of Fe.", "The spins lie in the plane at right angles to c. Along c they cost 0.091 meV per magnetic atom more, so K = −0.52 MJ/m³, to within about 0.05 from the k-points and how they are summed.", "In meV per magnetic atom, the energy along a less that along c is made of −0.085 from spin–orbit coupling in second variation with smearing, −0.005 from removing the smearing and +0.000 from the dipolar fields between the atoms (without a sample's shape). Half the change in each element's spin–orbit energy is Ti +0.000, Nb −0.052, Fe −0.028. That splits what two elements cause together equally between them, and would add up to the first part if second order were exact.", "Orbital moments are means over a site's atoms, projected on orthogonalised (Löwdin) atomic orbitals, in second variation, and positive where parallel to the atom's spin.", "As a magnet it has no easy axis, and so no magnetic hardness.", "The dipolar part is summed over the spin density of the run without spin–orbit coupling. It leaves out each atom's field on itself, taking an atom to be all the points that lie nearest to it.", "In its projected form, r²SCAN sees the spin density only along the direction that is being tested, so a tilt of the spins away from that direction has no exchange field.", "The finest k-mesh has 6,912 points. The directions' energies are summed on it by tetrahedra, which have no smearing but converge more slowly with the k-mesh. The density, the spin and orbital moments and the elements' shares have a Gaussian smearing of 0.1 eV. The PAW data and the cutoff, of 561 eV, are the defaults of the DFT code.", "The remaining notes are on the crystal's structure and ground state.", "Another structure of this formula, one built by analogy in space group Fm-3m, lies 12 meV per atom below the crystal."]}, "run_times": {"this_property": ["r²SCAN single point (4 atoms, 864 k-points, spin-polarised): 11 s on 4 vCPUs (Intel Xeon).", "NumPy and SciPy, dipolar sum over the spin density: 1 s on 4 vCPUs (Intel Xeon).", "r²SCAN single point with force-theorem magnetic anisotropy, continued from the converged state (4 atoms, 864 k-points, 6,912-point k-mesh for the non-self-consistent bands, spin-polarised): 75 s on 4 vCPUs (Intel Xeon).", "Together these used 5.8 vCPU-minutes."]}}